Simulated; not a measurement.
{"formula": "Na2Ca3PuO6", "space_group": "C2/m", "property": "Bader charges", "method": {"name": "r²SCAN+U (U = 1 eV on Pu), with Bader's analysis of the density", "program": "our DFT code", "known_error": "In our tests on over 100 crystals, our DFT code's and VASP's mean charges of an element differed by 0.01 e in the median, and by about 0.3 e at most, in perchlorates, where our DFT code's match a calculation with all the electrons."}, "notes": ["A Bader charge is not an oxidation state: in a salt it's usually smaller, and in an alloy it also counts how the atoms share the space.", "Our own script averages the atoms' charges, and gives any maximum of the density on a bond between two like atoms of a non-metal or metalloid to those atoms.", "The values leave out spin–orbit coupling.", "The remaining notes are on the crystal's structure and ground state.", "r²SCAN+U can choose the wrong magnetic order, or give one to a crystal that really has none."], "caution": "The crystal's structure or ground state is in some doubt; see the notes after the results.", "structure": {"cell": {"a": 5.87, "b": 10.126, "c": 5.858, "beta": 109.44}, "sites": [["Na", "4g", 0, 0.1657, 0], ["Ca", "2c", 0, 0, 0.5], ["Ca", "4h", 0, 0.3272, 0.5], ["Pu", "2b", 0, 0.5, 0], ["O", "4i", 0.2797, 0, 0.249], ["O", "8j", 0.2393, 0.346, 0.2554]], "relaxed_in": "r²SCAN+U (U = 1 eV on Pu)", "starting_structure": "a calculated one from the Alexandria database"}, "values": {"mean_charges_e": {"Na": 0.86, "Ca": 1.53, "Pu": 2.33, "O": -1.44}, "mean_basin_volumes_Å3": {"Na": 8.1, "Ca": 11.7, "Pu": 16.5, "O": 16.1}}, "ground_state": {"method": "r²SCAN+U", "program": "our DFT code", "energy_above_hull_meV_per_atom": 0, "magnetic_order": "antiferromagnetic", "kind_of_order_is_decided_in_this_method": false}, "notes_on_the_results": {"notes": ["The remaining notes are on the crystal's structure and ground state.", "The ground state's moments on plutonium are the spins alone, without the orbital moments that spin–orbit coupling brings. The real moments on plutonium, and their order, may be quite different, or they may vanish.", "The magnetic order is undecided, since the lowest states are too close to rank with confidence.", "The gap depends on the order: in r²SCAN+U and on the same k-points, another state, with a net moment of 4.0 μB per formula unit, has a gap that is 0.14 eV narrower."]}, "run_times": {"this_property": ["Our DFT code, r²SCAN+U single point with Bader charges (24 atoms, 147 k-points, spin-polarised): 2.2 min on 16 vCPUs (Intel Xeon)."]}}